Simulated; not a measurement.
{"molecule": "Zn(Me-amd)", "what": "The cross section and rate for the ionisation of (N,N'-dimethylacetamidinato)zinc by electrons, with its polarisability, in the gas", "formula": "C4H9N2Zn", "ligands": {"Me-amd": "N,N'-dimethylacetamidinato"}, "about": "Each species is calculated as one molecule in vacuum, in its lowest form found. Molecules are chosen to fill series, and some have never been made.", "series": ["The ions of M(Me-amd), in the gas", "The ions of ZnX, in the gas"], "method": {"structure": "The lowest form found of the neutral, a doublet, from starts that the learned potential OrbMol-v2 proposed. It was relaxed in ωB97X-D3(BJ), in PySCF.", "cross_section": "The binary-encounter-Bethe (BEB) model of Kim and Rudd (Phys. Rev. A 50, 3954), a formula with no fitted constant, on the binding and kinetic energies of Hartree–Fock orbitals from PySCF 2.15.1. Those are in def2-TZVP. The level with the largest share (99%) of the orbital that ωB97X-D3(BJ)'s ion lacks is moved to ωB97M-V's vertical ionisation energy, as is any that lies above that, and the others keep Hartree–Fock's energies, which are often too deep. The rates depend strongly on those levels, so they're rougher than the peak. It's the total over all the ions that a collision gives, but leaves out excitation followed by autoionisation. Orbitals of like energies are listed together. Atoms beyond Ne have that basis uncontracted, and SBKJC core potentials, after Huo and Kim (Chem. Phys. Lett. 319, 576). Ionisation from those cores is left out.", "on_G₀W₀'s_levels": "The same sum, on ωB97X-D3(BJ)'s orbitals in that basis, with their binding energies from PySCF's G₀W₀ (density-fitted, by analytic continuation), and with no level moved. Each estimates a band of the photoelectron spectrum, without spin–orbit coupling, though beyond about 20 eV a real band often breaks up into satellites. Levels that DFT puts deeper than 40 eV only keep DFT's energies, and are marked so. A level's make-up is Löwdin's, in the free atoms' orbitals. Each spin has levels of its own, which only roughly stand for the ion's multiplets.", "dipole_and_polarisability": "ωB97M-V without its VV10 term, in PySCF, with all electrons in x2c-TZVPPall and diffuse functions. The polarisability is the electronic part alone, from the dipole in small static fields."}, "checks_against_measurements": ["On 13 measured peak cross sections of main-group molecules (etchants, CO2 and halides of Si, Ga, Ge and Sn), BEB on Hartree–Fock's levels is off by a mean of 1.54 Å² (20.6%), and it misses the limits that were set beforehand (20% in values, 50% in their differences, and 85% of those with the right sign). Its mean signed error is -9.8%, and its largest is 3.71 Å². Its differences between related molecules are 38% off, and 10 of the 11 that are clearly not zero have the right sign. On those 13, BEB on G₀W₀'s levels is off by 22.7%, and misses the limits too. On 7 more (alcohols, oxides of nitrogen and C2H2), which are too few to judge, the two are off by 12.5% and 20.6%, or 16.1% and 19.5% with a rough value for SiMe4.", "The rates, and the cross sections away from the peak, aren't checked.", "On 240 measured photoelectron bands up to 20 eV, of 50 small closed-shell molecules with no metal (matched in order), G₀W₀ is off by a mean of 0.24 eV (1.6%) and at most 1.0 eV, which passes the limit of 3% that was set beforehand. On 58 measured first bands of closed shells, many with heavy atoms, G₀W₀ is off by a mean of 0.15 eV (1.3%) and at most 0.5 eV, which passes the limit of 3% that was set beforehand. Radicals' aren't checked.", "On 16 measured polarisabilities (of hydrides, halides, three metallocenes and OsO4), ωB97M-V is off by a mean of 0.31 Å³ (3.6%), which passes the limit of 6% that was set beforehand, as do its trends. It had no case like this one, so this counts as unchecked."], "vertical_ionisation_energy_eV": {"ωB97M-V": 6.78, "PBE0-D3(BJ)": 6.78, "r²SCAN-D4": 6.88, "B2GP-PLYP-D3(BJ)": 6.75, "CCSD(T)": 6.78}, "Hartree–Fock_orbitals_[binding_eV,kinetic_eV,electrons]": [[7.0, 18.9, 1, "moved to the ionisation energy"], [8.5, 45.2, 2], [11.2, 55.7, 1], [11.5, 41.1, 1], [11.6, 55.2, 1], [12.1, 38.8, 1], [12.4, 35.7, 2], [14.5, 37.7, 2], [15.0, 33.5, 2], [15.3, 28.4, 4], [15.7, 26.8, 2], [16.9, 27.9, 2], [17.5, 47.1, 2], [17.6, 39.3, 2], [19.1, 50.0, 2], [20.9, 292.0, 10], [23.8, 46.5, 2], [26.0, 39.1, 2], [27.1, 38.5, 2], [31.1, 50.3, 2], [34.2, 48.9, 2], [105.4, 151.1, 6], [157.6, 79.1, 2], [306.4, 436.0, 8], [422.4, 601.9, 4]], "BEB_cross_section_Å²": {"8 eV": 0.284, "10 eV": 0.967, "12 eV": 1.69, "15 eV": 3.13, "20 eV": 6.37, "30 eV": 11.4, "50 eV": 15.8, "70 eV": 16.9, "100 eV": 16.6, "200 eV": 13.6, "500 eV": 8.32, "1000 eV": 5.18}, "its_peak": {"eV": 78, "Å²": 17.0}, "BEB_rate_coefficient_for_Maxwellian_electrons_m³_per_s": {"kT = 2 eV": {"value": 1.1e-15, "with_the_methods'_highest_and_lowest_ionisation_energies": [1e-15, 1.1e-15]}, "kT = 3 eV": {"value": 5.6e-15, "with_the_methods'_highest_and_lowest_ionisation_energies": [5.4e-15, 5.7e-15]}, "kT = 5 eV": {"value": 2.7e-14, "with_the_methods'_highest_and_lowest_ionisation_energies": [2.7e-14, 2.7e-14]}, "kT = 10 eV": {"value": 1.2e-13, "with_the_methods'_highest_and_lowest_ionisation_energies": [1.2e-13, 1.2e-13]}}, "on_G₀W₀'s_levels": {"G₀W₀_levels_[binding_eV,kinetic_eV,electrons,make-up]": [[6.9, 24.6, 1, "61% Zn 4s"], [7.8, 48.1, 2, "86% N 2p"], [10.0, 69.9, 1, "62% N 2p"], [10.3, 70.4, 1, "61% N 2p"], [10.6, 41.2, 1, "46% N 2p, 22% C 2p"], [11.1, 38.9, 1, "38% N 2p, 26% Zn 4s"], [11.5, 40.4, 2, "42% C 2p, 36% N 2p"], [13.5, 42.6, 2, "53% C 2p, 26% H 1s"], [14.0, 35.2, 2, "52% C 2p, 30% H 1s"], [14.3, 30.2, 4, "58% C 2p, 32% H 1s"], [14.7, 30.0, 2, "54% C 2p, 31% H 1s"], [15.4, 236.2, 2, "72% Zn 3d"], [15.5, 135.7, 1, "39% Zn 3d, 36% C 2p"], [15.6, 121.3, 1, "39% C 2p, 34% Zn 3d"], [15.9, 189.9, 3, "58% Zn 3d, 22% C 2p"], [16.1, 295.6, 4, "97% Zn 3d"], [16.2, 200.9, 1, "64% Zn 3d"], [16.5, 116.5, 2, "33% Zn 3d, 30% C 2p"], [16.6, 102.5, 2, "33% C 2p, 26% Zn 3d"], [17.2, 50.0, 2, "36% C 2p"], [21.1, 44.0, 2, "31% C 2s, 30% H 1s"], [22.9, 39.2, 2, "39% C 2s, 25% H 1s"], [23.7, 39.7, 2, "50% C 2s, 26% H 1s"], [26.4, 50.7, 2, "44% N 2s, 25% C 2p"], [28.9, 49.6, 2, "42% N 2s, 34% C 2s"], [89.5, 150.4, 6, "100% Zn 3p", "DFT's"], [136.8, 78.7, 2, "100% Zn 3s", "DFT's"], [280.4, 435.5, 8, "99% C 1s", "DFT's"], [391.4, 601.4, 4, "100% N 1s", "DFT's"]], "BEB_cross_section_Å²": {"8 eV": 0.252, "10 eV": 0.998, "12 eV": 1.94, "15 eV": 3.69, "20 eV": 7.41, "30 eV": 12.8, "50 eV": 17.4, "70 eV": 18.5, "100 eV": 18.3, "200 eV": 15.2, "500 eV": 9.42, "1000 eV": 5.89}, "its_peak": {"eV": 78, "Å²": 18.6}, "BEB_rate_coefficient_for_Maxwellian_electrons_m³_per_s": {"kT = 2 eV": 1.2e-15, "kT = 3 eV": 6.3e-15, "kT = 5 eV": 3.1e-14, "kT = 10 eV": 1.4e-13}, "agreement": "Its first level, at 6.87 eV, is 1% above ωB97M-V's vertical ionisation energy. Its peak is 10% above that on Hartree–Fock's levels, and its rate at kT = 3 eV is 12% above theirs."}, "in_ωB97M-V": {"dipole_moment_D": 2.43, "mean_polarisability_Å³": 15.6}, "atoms_in_ωB97X-D3(BJ)_Å": "Zn 0.000 0.000 0.000; C -0.470 2.967 1.510; N 0.171 1.922 0.747; C 1.376 2.039 0.205; C 2.241 3.269 0.310; N 1.771 0.957 -0.456; C 3.051 0.877 -1.118; H -0.638 3.889 0.923; H 0.094 3.244 2.421; H -1.457 2.609 1.839; H 2.461 3.656 -0.697; H 1.768 4.064 0.898; H 3.205 3.008 0.775; H 3.146 -0.109 -1.597; H 3.903 0.986 -0.421; H 3.172 1.639 -1.912", "run_times": ["ωB97X-D3(BJ) relaxations of a neutral species, with its vibrations, and its single points in four functionals and with spin–orbit coupling, and its ions at that structure, its Hartree–Fock orbitals and its dipole in small fields, in PySCF (16 atoms): 760 s on 8 vCPUs (AMD EPYC).", "ωB97X-D3(BJ) single points of a neutral and its cation, with the neutral's Hartree–Fock orbitals and G0W0 levels, in PySCF (16 atoms): 246 s on 8 vCPUs (AMD EPYC)."]}